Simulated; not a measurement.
{"formula": "MoPd6Sn", "space_group": "P4/mmm", "property": "magnetic ground state among collinear orders", "method": {"name": "r²SCAN", "program": "dft", "known_error": "On metals with no moment on V to Ni or in an f shell in our tests, it told rightly whether a magnet has a net moment or is an antiferromagnet in 4 of 7, gave moments to 7 of 18 that have no magnetic order, and made weak magnets' moments several times too large. Its competing phases and elements may have used any of our builds. Put on one zero, their energies agreed within 0.13 meV per atom in nine of ten, but about one magnetic run in fifty ended in another state."}, "notes": ["The moments are spins alone, and a site's is that within a sphere whose radius is about 0.4 of its atom's shortest bond.", "A label such as Pd2 counts that element's sites, in the structure's order.", "The values with spin–orbit coupling rest on a further run, with no atom moved and the spins started along c. All the others leave it out.", "The polarisation is averaged over about 0.1 eV.", "r²SCAN can give a metal moments that are too large, or that the real one lacks, and can choose the wrong order."], "caution": "Some of these results are doubtful; see the notes after them.", "values": {"magnetic_order": "ferromagnetic", "kind_of_order_is_decided_in_this_method": true, "net_moment_μB_per_formula_unit": 1.73, "magnetisation_T": 0.16, "site_moments_μB": {"Mo": 1.27, "Pd2": 0.06, "Pd3": 0.04}, "spin_polarisation_at_fermi_level_percent": 51, "with_spin_orbit": {"sizes_of_spin_moments_μB": {"Mo": 1.27}, "net_spin_moment_μB_per_formula_unit": 1.71}, "without_it_on_the_same_k_points": {"sizes_of_spin_moments_μB": {"Mo": 1.29}, "net_spin_moment_μB_per_formula_unit": 1.73}, "list_of_orders": [{"order": "parallel spins", "energy_meV_per_magnetic_atom": 0}, {"order": "spins opposed in all of the Mo–Mo pairs at 3.95 Å and none at 7.95 Å", "energy_meV_per_magnetic_atom": 7.9}, {"order": "spins opposed in none of the Mo–Mo pairs at 3.95 Å and half at 7.95 Å", "energy_meV_per_magnetic_atom": 9.6}, {"order": "spins opposed in none of the Mo–Mo pairs at 3.95 Å and all at 7.95 Å", "energy_meV_per_magnetic_atom": 17.7}]}, "structure": {"cell": {"a": 3.952, "c": 7.948}, "sites": [["Mo", "1a", 0, 0, 0], ["Pd", "1c", 0.5, 0.5, 0], ["Pd", "1d", 0.5, 0.5, 0.5], ["Pd", "4i", 0, 0.5, 0.2406], ["Sn", "1b", 0, 0, 0.5]], "relaxed_in": "r²SCAN", "starting_structure": "a calculated one from the Alexandria database"}, "ground_state": {"method": "r²SCAN", "program": "dft", "energy_above_hull_meV_per_atom": 66}, "notes_on_the_results": {"notes": ["By their coarse meshes of k-points, the list's energies can be several meV off.", "This is the lowest state found from eight collinear starts. The list's distances and energies, per Mo, are from rougher runs with fewer k-points, on the structure relaxed from parallel spins. With the two compared states relaxed and with the full k-points, the best other state of short period lies 9.8 meV per Mo higher. An order that turns over less often, as with two layers up and two down, or unevenly, as with one spin in four, lies closer to parallel spins, at +8.6 meV per Mo with the full k-points, but isn't counted as the best other state. The list leaves out further states, from +27 up."]}}